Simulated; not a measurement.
{"formula": "Nb2Ir2Au", "space_group": "P4/mbm", "property": "orbital make-up of the electronic states", "method": {"name": "r²SCAN, with Löwdin's projections of the states", "program": "our DFT code", "known_error": "In our tests on 61 crystals, our DFT code and VASP agreed within 0.05 eV on a centre and 1 point on a share nine times in ten, but another choice of orbitals often changes a share by 10 to 60% of itself, and typically moves a centre by 0.1 eV, or by 0.3 for an early metal's d and 0.7 for a metal's p."}, "notes": ["Our DFT code projects the states on free atoms' orbitals, made orthogonal by Löwdin's method, and our own script averages over energy, so counts and shares are approximate.", "A shell's centre is the mean energy of the middle 80% of its filled states, over all its element's atoms, and its marks are the means around their 10% and 90% points. Its count includes its share of the bonds, so a formally empty shell has one too.", "Energies are from the Fermi level, and states are counted down to −12 eV, or −17 for Nb 4d. A shell may have gaps between its marks, so its centre is a mean and needn't be a level. Weight in a distant band can pull a mark far out, and the centre too.", "Densities of states are of both spins, and are converged to about 5%, except beside narrow peaks and in dips. Those at the Fermi level are averaged over about 0.1 eV, so beside a steep edge they take in its tail.", "The rest of the states lies in shells that aren't named, such as most elements' outer s, or in no orbital, as between the atoms. Most metals' empty p shells aren't projected on, so their neighbours' counts and shares take in part of that weight.", "These states are calculated without spin–orbit coupling, which would split Au 5d and Ir 5d."], "values": {"filled_shells": {"Nb 4d": {"electrons_per_atom": 4.2, "centre_eV": -3.09, "lower_mark_eV": -6.0, "upper_mark_eV": -0.5}, "Ir 5d": {"electrons_per_atom": 7.9, "centre_eV": -3.57, "lower_mark_eV": -5.7, "upper_mark_eV": -1.7}, "Au 5d": {"electrons_per_atom": 9.6, "centre_eV": -4.55, "lower_mark_eV": -5.8, "upper_mark_eV": -2.6}}, "states_at_the_fermi_level_per_eV_per_atom": 0.63, "mean_states_per_eV_per_atom_in_ranges_from_the_fermi_level": {"−1.5 to 0 eV": 0.58, "−0.3 to 0 eV": 0.56, "0 to 0.3 eV": 0.65, "0 to 1.5 eV": 0.57}, "shares_at_the_fermi_level_percent": {"Nb 4d": 57, "Ir 5d": 24, "Au 5d": 5, "the rest": 15}, "states_at_the_fermi_level_per_eV_per_atom_of_its_element": {"Nb 4d": 0.89, "Ir 5d": 0.38, "Au 5d": 0.15}}, "structure": {"cell": {"a": 7.602, "c": 2.923}, "sites": [["Nb", "4g", 0.1643, 0.6643, 0], ["Ir", "4h", 0.3682, 0.8682, 0.5], ["Au", "2b", 0, 0, 0.5]], "relaxed_in": "r²SCAN", "starting_structure": "a calculated one from the Alexandria database"}, "ground_state": {"method": "r²SCAN", "program": "our DFT code", "energy_above_hull_meV_per_atom": 44, "magnetic_order": "none"}, "notes_on_the_results": {"notes": ["Within 1.5 eV of the Fermi level the density of states, per eV and atom and averaged over about 0.1 eV, is highest (0.72) at the upper end of that range. Within 1.5 eV of the Fermi level it is lowest (0.36) at +0.95 eV."]}, "run_times": {"this_property": ["Our DFT code, r²SCAN single point with density of states (10 atoms, 300 k-points, 1,782-point k-mesh for the density of states): 21 s on 16 vCPUs (AMD EPYC)."]}}